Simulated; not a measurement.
{"formula": "BaBi2Sb", "space_group": "P4/mmm", "property": "relaxed structure and formation energy", "method": {"name": "r²SCAN+rVV10", "program": "our DFT code"}, "notes": ["A learned potential took the relaxation's first steps, and DFT finished it. No distortion of lower symmetry was looked for, except any that an order of spins or orbitals brings, so the crystal may be unstable against one.", "The values with spin–orbit coupling rest on a further run, with no atom moved. All the others leave it out. In our tests on six compounds, our DFT code and VASP differed by 0.01 eV per atom on average in the coupling's effect on the formation energy.", "The hull is built from a list of measured and predicted phases of these elements, in the same method. Most of those were relaxed by a learned potential and then loosely by DFT, which in a few left the potential's cell as it was.", "Without spin–orbit coupling, which lowers free atoms of Tl, Pb, Bi and Po, the cohesive energy is too high.", "The states at the Fermi level are averaged over about 0.1 eV.", "The formation energy is relative to bcc Ba, rhombohedral Bi and rhombohedral Sb.", "Our list of phases has no other structure of this formula, so none was compared."], "structure": {"cell": {"a": 5.003, "c": 5.174}, "sites": [["Ba", "1a", 0, 0, 0], ["Bi", "2e", 0, 0.5, 0.5], ["Sb", "1c", 0.5, 0.5, 0]], "relaxed_in": "r²SCAN+rVV10", "before_relaxation": {"source": "a calculated one from the Alexandria database", "space_group": "P4/mmm", "cell": {"a": 5.065, "c": 5.217}, "sites": [["Ba", "1a", 0, 0, 0], ["Bi", "2e", 0, 0.5, 0.5], ["Sb", "1c", 0.5, 0.5, 0]]}}, "values": {"formation_energy_eV_per_atom": -0.547, "energy_above_hull_meV_per_atom": 102, "cohesive_energy_eV_per_atom": 3.08, "band_gap_eV": 0.0, "states_at_fermi_level_per_eV_per_atom": 0.5, "unenhanced_sommerfeld_coefficient_mJ_per_K2_per_mol_of_atoms": 1.18, "density_g_per_cm3": 8.68, "volume_Å3_per_atom": 32.38, "magnetic_order": "none", "formation_energy_with_spin_orbit_eV_per_atom": -0.572, "band_gap_with_spin_orbit_eV": 0.0, "states_at_fermi_level_with_spin_orbit_per_eV_per_atom": 0.55, "dimensions_of_bonding": 3, "is_polar": false, "nearest_neighbours_Å": {"Ba–Sb": 3.54, "Bi–Bi": 3.54}, "neighbours": {"Ba": "4 Sb at 3.54 Å and 8 Bi at 3.60 Å [cuboctahedron]", "Bi": "4 Bi at 3.54 Å, 4 Ba at 3.60 Å and 4 Sb at 3.60 Å", "Sb": "4 Ba at 3.54 Å and 8 Bi at 3.60 Å [cuboctahedron]"}, "lowest_mixture_of_other_formulas": [{"formula": "BaBiSb", "space_group": "P2_1/m", "share_of_atoms": 0.75, "formation_energy_eV_per_atom": -0.864, "structure_is_by_analogy": true}, {"formula": "Bi", "share_of_atoms": 0.25}], "energy_above_that_mixture_meV_per_atom": 102}, "notes_on_the_results": {"notes": ["No lower state came from starting with parallel or opposed spins."], "on_the_method": {"known_error": "On compounds with a large volume per atom in our tests, it missed measured formation enthalpies by 0.06 eV per atom and volumes by 1.7% on average. Its competing phases and elements may have used any of our builds. Put on one zero, their energies agreed within 0.13 meV per atom in nine of ten, but about one magnetic run in fifty ended in another state."}}, "run_times": {"relaxation_and_ground_state": ["The learned potential PET-MAD, first guess at the structure, which DFT may not use (4 atoms): 13 s on 4 vCPUs (AMD EPYC).", "Our DFT code, r²SCAN+rVV10 single point, 10 runs: from 8 s (4 atoms, 256 k-points, light settings) to 24 s (8 atoms, 128 k-points, spin-polarised, light settings) on 4 vCPUs (Intel Xeon), summing to 2.6 min.", "Our DFT code, r²SCAN+rVV10 relaxation (4 atoms, 288 k-points, 4 steps): 17 s on 4 vCPUs (Intel Xeon).", "Our DFT code, r²SCAN+rVV10 relaxation (4 atoms, 1,600 k-points, 5 steps): 16 s on 16 vCPUs (Intel Xeon).", "Our DFT code, r²SCAN+rVV10 single point with band energies (4 atoms, 320 k-points, bands at 174 k-points): 12 s on 4 vCPUs (Intel Xeon).", "Our DFT code, r²SCAN+rVV10 single point with density of states (4 atoms, 1,024 k-points): 34 s on 4 vCPUs (Intel Xeon).", "Our DFT code, r²SCAN+rVV10+SOC single point with density of states (4 atoms, 1,024 k-points): 23 s on 16 vCPUs (Intel Xeon).", "Together these used 26 vCPU-minutes."]}}